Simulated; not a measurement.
{"material": "amorphous Ta₀.₈Sc₀.₂O₁.₆₇N₀.₄₂ on Si", "family": "amorphous insulators on silicon, germanium and other cubic channels", "design": {"channel": "Si", "host": "Ta", "guest": "Sc", "share": 0.2, "nitrogen": 0.2}, "what": "one periodic stack of amorphous Ta₀.₈Sc₀.₂O₁.₆₇N₀.₄₂ and Si(001), with two interfaces", "formula": "Sc7Ta29N18O72Si88", "method": "A stack is periodic, with two abrupt interfaces on Si(001), and has no native oxide, interlayer, hydrogen or fixed charge. The insulator has just enough extra anions to take the electrons of the faces' cut bonds. The insulator was melted and quenched between the faces by the learned potential PET-MAD, with every mass set to 25 u, under restraints that keep the channel whole, its back bonds free of anions, the anions apart and the film unpolarised. Then r²SCAN relaxed it for up to about eight steps at one k-point, with the channel's inner planes held, and lined up the two sides by the potentials at their atoms. The insulator's edges are medians over 6 cells of the glass alone, which PET-MAD quenched and r²SCAN relaxed. They are from PBE0 with 1/ε∞ of exact exchange, in one snapshot of PET-MAD's zero-point and 300 K vibrations. The channel's edges are HSE06's at r²SCAN's lattice, with the valence edge raised as spin–orbit coupling raises r²SCAN's. The code is our DFT code, but for the channel's lattice and spin–orbit shift and the glass's ε∞, which are VASP's.", "check_against_measurements": {"summary": "This method failed its check, against internal photoemission from one group on 12 channels and photoemission from seven groups on silicon. Between channels, a change in the insulator's conduction edge over the channel's valence edge was 0.68 eV off (root mean square), where 0.5 was allowed and predicting no change gives 0.70. A change of insulator was 0.69 eV off for electrons, against 0.64, and 0.87 for holes, against 0.92. Without silica, both were about twice as far off as predicting no change. Against internal photoemission, the conduction edges of insulators other than silica lay 0.5 eV too low on silicon, on average, and 0.5 eV too high on germanium. Barriers for holes were 0.7 eV too high on average, and Al₂O₃'s and HfO₂'s on silicon 0.9 to 2.3 eV too high. Nine of the alloy channels weren't compared, SiGe among them. The channel's gap, which the barrier for electrons subtracts, is unchecked, as are the density, the permittivity and the bonds.", "properties": {}}, "caveats": ["The potential feels no long-range field, and it sets where the ions near the interface end up, and so the interface's dipole. Melting eight pairs again in r²SCAN moved their mean barriers by up to 0.7 eV, and the standard errors leave that out.", "A stack has a gap if r²SCAN gives it over 0.3 eV at its one k-point. The others are averaged in, and the mean is unsound if they are the majority.", "By our own rule, a cell is partly crystallised if its cations' strongest Bragg peak is over half a perfect crystal's. Glassy ones have 0.15 to 0.4 of it, and some lie between.", "The hybrid's gaps of these glasses can miss those of real films by about 2 eV either way. Silica's is 9.9 eV against a measured 8.9 (Afanas'ev and Stesmans, 2000)."], "against_photoemission": "This very pair wasn't compared. In the check's Ta₂O₅ on Si, the barrier for holes is 0.53 eV above one group's measured value. Nitrogen moves the valence edge, and this design may miss by another amount.", "this_stack": {"electron_barrier_ev": 0.453, "hole_barrier_ev": 2.667, "r2scan_gap_at_one_k_point_ev": 0.715}, "mean_of_all_stacks": {"electron_barrier_ev": 0.423, "hole_barrier_ev": 2.696, "percent_with_a_gap": 90.0}, "partly_crystallised": false, "strongest_bragg_peak_of_the_cations": 0.213, "mean_atom_of_the_channel_faces": {"bonds_to_insulator_anions": 2.0, "bonds_to_insulator_cations": 0.062, "bonds_along_the_face": 0.0, "share_with_under_four_bonds": 0.0}, "largest_force_left_ev_angstrom": 0.436, "quench_ps": 13.8, "structure_from_learned_potential": {"lattice_angstrom": [[10.88, 0.0, 0.0], [0.0, 10.88, 0.0], [0.0, 0.0, 30.795]], "sites_fractional": [["Si", 0.9826, 0.9773, 0.4416], ["Si", 0.2673, 0.2727, 0.4391], ["Si", 0.0098, 0.5337, 0.4452], ["Si", 0.2336, 0.7223, 0.4513], ["Si", 0.5089, 0.0179, 0.4447], ["Si", 0.7254, 0.2205, 0.442], ["Si", 0.4849, 0.4657, 0.4349], ["Si", 0.7718, 0.7732, 0.4492], ["Si", 0.1151, 0.3811, 0.4007], ["Si", 0.3711, 0.122, 0.3975], ["Si", 0.1304, 0.8658, 0.4015], ["Si", 0.3712, 0.6235, 0.4007], ["Si", 0.6292, 0.3629, 0.3932], ["Si", 0.873, 0.1185, 0.3984], ["Si", 0.6218, 0.8726, 0.4026], ["Si", 0.8706, 0.6328, 0.3989], ["Si", 0.9971, 0.2502, 0.3554], ["Si", 0.2462, 0.9956, 0.3548], ["Si", 0.0011, 0.7508, 0.3543], ["Si", 0.2468, 0.4997, 0.3547], ["Si", 0.4962, 0.2435, 0.3516], ["Si", 0.745, 0.9954, 0.3546], ["Si", 0.4986, 0.7486, 0.3562], ["Si", 0.7518, 0.5016, 0.354], ["Si", 0.125, 0.125, 0.3091], ["Si", 0.375, 0.375, 0.3091], ["Si", 0.125, 0.625, 0.3091], ["Si", 0.375, 0.875, 0.3091], ["Si", 0.625, 0.125, 0.3091], ["Si", 0.875, 0.375, 0.3091], ["Si", 0.625, 0.625, 0.3091], ["Si", 0.875, 0.875, 0.3091], ["Si", 0.0, 0.0, 0.265], ["Si", 0.25, 0.25, 0.265], ["Si", 0.0, 0.5, 0.265], ["Si", 0.25, 0.75, 0.265], ["Si", 0.5, 0.0, 0.265], ["Si", 0.75, 0.25, 0.265], ["Si", 0.5, 0.5, 0.265], ["Si", 0.75, 0.75, 0.265], ["Si", 0.125, 0.375, 0.2208], ["Si", 0.375, 0.125, 0.2208], ["Si", 0.125, 0.875, 0.2208], ["Si", 0.375, 0.625, 0.2208], ["Si", 0.625, 0.375, 0.2208], ["Si", 0.875, 0.125, 0.2208], ["Si", 0.625, 0.875, 0.2208], ["Si", 0.875, 0.625, 0.2208], ["Si", 0.0, 0.25, 0.1766], ["Si", 0.25, 0.0, 0.1766], ["Si", 0.0, 0.75, 0.1766], ["Si", 0.25, 0.5, 0.1766], ["Si", 0.5, 0.25, 0.1766], ["Si", 0.75, 0.0, 0.1766], ["Si", 0.5, 0.75, 0.1766], ["Si", 0.75, 0.5, 0.1766], ["Si", 0.125, 0.125, 0.1325], ["Si", 0.375, 0.375, 0.1325], ["Si", 0.125, 0.625, 0.1325], ["Si", 0.375, 0.875, 0.1325], ["Si", 0.625, 0.125, 0.1325], ["Si", 0.875, 0.375, 0.1325], ["Si", 0.625, 0.625, 0.1325], ["Si", 0.875, 0.875, 0.1325], ["Si", 0.0039, 0.998, 0.0908], ["Si", 0.2442, 0.2559, 0.0889], ["Si", 0.9943, 0.5027, 0.0854], ["Si", 0.2517, 0.7475, 0.0887], ["Si", 0.5021, 0.9983, 0.0877], ["Si", 0.7488, 0.2521, 0.0873], ["Si", 0.5042, 0.4937, 0.0911], ["Si", 0.7489, 0.7513, 0.0854], ["Si", 0.1182, 0.3761, 0.0415], ["Si", 0.3755, 0.1307, 0.0488], ["Si", 0.1334, 0.8814, 0.0463], ["Si", 0.3723, 0.6076, 0.0493], ["Si", 0.6214, 0.3776, 0.0428], ["Si", 0.8788, 0.1205, 0.0478], ["Si", 0.6225, 0.8772, 0.0392], ["Si", 0.8732, 0.6283, 0.0375], ["Si", 0.0094, 0.2267, 0.0004], ["Si", 0.2328, 0.0356, 0.0035], ["Si", 0.0041, 0.7743, 1.0], ["Si", 0.2764, 0.4658, 0.9993], ["Si", 0.4818, 0.2579, 0.0011], ["Si", 0.7912, 0.9752, 0.0009], ["Si", 0.4887, 0.7315, 0.0051], ["Si", 0.7025, 0.5355, 0.9969], ["O", 0.7748, 0.0518, 0.9552], ["O", 0.8729, 0.6473, 0.5612], ["Ta", 0.8417, 0.3764, 0.9184], ["O", 0.5637, 0.7835, 0.5563], ["Ta", 0.1609, 0.1916, 0.8502], ["N", 0.2175, 0.2586, 0.5766], ["N", 0.4819, 0.2766, 0.5352], ["Ta", 0.7799, 0.9592, 0.6571], ["O", 0.5197, 0.1722, 0.8646], ["N", 0.9532, 0.0933, 0.559], ["O", 0.4125, 0.48, 0.7189], ["N", 0.6833, 0.1062, 0.6454], ["O", 0.7952, 0.4394, 0.7559], ["Ta", 0.0811, 0.5222, 0.8562], ["O", 0.6338, 0.6143, 0.727], ["Sc", 0.6234, 0.0918, 0.915], ["O", 0.0307, 0.5693, 0.7997], ["O", 0.6705, 0.7309, 0.8883], ["N", 0.4546, 0.2107, 0.6249], ["Ta", 0.3519, 0.0015, 0.8991], ["O", 0.6113, 0.883, 0.6398], ["Sc", 0.6841, 0.28, 0.7407], ["N", 0.7206, 0.4864, 0.9445], ["O", 0.7266, 0.1092, 0.7547], ["O", 0.2295, 0.2364, 0.7924], ["N", 0.7308, 0.8501, 0.7078], ["O", 0.3888, 0.9741, 0.6709], ["Ta", 0.6945, 0.6761, 0.5575], ["O", 0.8793, 0.8778, 0.4601], ["O", 0.3731, 0.3745, 0.4494], ["O", 0.9249, 0.0083, 0.6919], ["O", 0.1201, 0.1283, 0.9901], ["O", 0.3694, 0.9797, 0.8332], ["O", 0.2223, 0.226, 0.4866], ["Ta", 0.7757, 0.8259, 0.8498], ["O", 0.4306, 0.644, 0.9046], ["O", 0.0374, 0.5437, 0.7113], ["N", 0.276, 0.1742, 0.8944], ["O", 0.5402, 0.2646, 0.7024], ["O", 0.4574, 0.0133, 0.5779], ["Ta", 0.1132, 0.1522, 0.5281], ["O", 0.5089, 0.9548, 0.9121], ["Ta", 0.7457, 0.9419, 0.7636], ["Ta", 0.0952, 0.6545, 0.7503], ["O", 0.4536, 0.976, 0.4903], ["O", 0.1239, 0.5414, 0.5683], ["O", 0.5485, 0.186, 0.9618], ["Sc", 0.9366, 0.3969, 0.699], ["N", 0.7593, 0.2709, 0.4947], ["Ta", 0.5153, 0.0376, 0.6343], ["N", 0.736, 0.3132, 0.5818], ["Ta", 0.6291, 0.7219, 0.6766], ["O", 0.0611, 0.7967, 0.5425], ["Ta", 0.2695, 0.9209, 0.7894], ["Ta", 0.3159, 0.8184, 0.6578], ["O", 0.3095, 0.7654, 0.4932], ["Ta", 0.2596, 0.6913, 0.9331], ["O", 0.1866, 0.3836, 0.8612], ["Ta", 0.6012, 0.3167, 0.8561], ["O", 0.7731, 0.6805, 0.8052], ["O", 0.1036, 0.7406, 0.9618], ["Ta", 0.3756, 0.1797, 0.5685], ["O", 0.3719, 0.7667, 0.974], ["Sc", 0.039, 0.9297, 0.5835], ["O", 0.2528, 0.857, 0.8961], ["Ta", 0.4225, 0.6433, 0.7456], ["O", 0.2184, 0.0326, 0.5533], ["Ta", 0.6211, 0.3702, 0.5247], ["Ta", 0.0232, 0.6327, 0.5303], ["Ta", 0.8999, 0.1001, 0.9072], ["O", 0.6691, 0.5064, 0.8533], ["Ta", 0.6869, 0.546, 0.7876], ["N", 0.9446, 0.4821, 0.887], ["O", 0.3031, 0.005, 0.9591], ["N", 0.2386, 0.5225, 0.9482], ["O", 0.0164, 0.3686, 0.6402], ["O", 0.4947, 0.4125, 0.8938], ["O", 0.5125, 0.6, 0.7949], ["O", 0.5715, 0.4749, 0.4782], ["N", 0.9313, 0.255, 0.9526], ["O", 0.8907, 0.8682, 0.9867], ["O", 0.278, 0.4395, 0.6398], ["Sc", 0.085, 0.8566, 0.8649], ["O", 0.0131, 0.3195, 0.5377], ["O", 0.7291, 0.7168, 0.4958], ["O", 0.6404, 0.8884, 0.8056], ["N", 0.449, 0.7183, 0.683], ["O", 0.0487, 0.0569, 0.4797], ["O", 0.8748, 0.8916, 0.6145], ["O", 0.5892, 0.6388, 0.9776], ["O", 0.697, 0.6634, 0.6257], ["O", 0.26, 0.6047, 0.7624], ["O", 0.9874, 0.7899, 0.7335], ["O", 0.1336, 0.9194, 0.644], ["O", 0.1566, 0.6633, 0.8782], ["O", 0.6054, 0.3508, 0.7953], ["Ta", 0.1752, 0.1923, 0.7377], ["O", 0.5462, 0.4315, 0.641], ["Ta", 0.1472, 0.3993, 0.6035], ["N", 0.3703, 0.3507, 0.9811], ["O", 0.0228, 0.26, 0.7301], ["O", 0.8768, 0.913, 0.7998], ["O", 0.018, 0.9863, 0.9106], ["O", 0.1561, 0.7994, 0.8024], ["Ta", 0.5904, 0.5845, 0.9054], ["Sc", 0.3239, 0.3615, 0.9158], ["Sc", 0.4026, 0.8571, 0.5365], ["O", 0.9934, 0.2027, 0.8671], ["O", 0.3247, 0.794, 0.6004], ["O", 0.3824, 0.8178, 0.7616], ["N", 0.1124, 0.6348, 0.4695], ["O", 0.9337, 0.5138, 0.4911], ["N", 0.7467, 0.254, 0.8862], ["N", 0.1787, 0.0117, 0.7385], ["Ta", 0.6539, 0.2907, 0.6361], ["O", 0.6251, 0.5235, 0.5563], ["O", 0.7784, 0.9941, 0.8767], ["O", 0.7701, 0.3293, 0.6795], ["O", 0.6167, 0.121, 0.4525], ["Ta", 0.4129, 0.3657, 0.6749], ["Ta", 0.0689, 0.9135, 0.7014], ["Ta", 0.8642, 0.2406, 0.5457], ["O", 0.1913, 0.7621, 0.7002], ["O", 0.2808, 0.2493, 0.6966], ["O", 0.9236, 0.7754, 0.871], ["O", 0.14, 0.0241, 0.8315]]}, "structure_after_r2scan": {"lattice_angstrom": [[10.88, 0.0, 0.0], [0.0, 10.88, 0.0], [0.0, 0.0, 30.795]], "sites_fractional": [["Si", 0.9893, 0.9872, 0.4361], ["Si", 0.2838, 0.2712, 0.4383], ["Si", 0.0173, 0.5341, 0.4436], ["Si", 0.2365, 0.7279, 0.4487], ["Si", 0.5107, 0.0322, 0.4446], ["Si", 0.7323, 0.2251, 0.4391], ["Si", 0.4909, 0.4723, 0.4324], ["Si", 0.7846, 0.783, 0.4489], ["Si", 0.1209, 0.377, 0.403], ["Si", 0.3777, 0.1254, 0.3945], ["Si", 0.1338, 0.8682, 0.3997], ["Si", 0.3729, 0.6262, 0.3997], ["Si", 0.6327, 0.367, 0.3917], ["Si", 0.8746, 0.1232, 0.3948], ["Si", 0.6218, 0.8743, 0.406], ["Si", 0.8762, 0.6359, 0.3993], ["Si", 0.0019, 0.2534, 0.3543], ["Si", 0.249, 0.9976, 0.3536], ["Si", 0.0034, 0.7525, 0.3533], ["Si", 0.2485, 0.4987, 0.355], ["Si", 0.5011, 0.2477, 0.3501], ["Si", 0.743, 0.9954, 0.3546], ["Si", 0.501, 0.7516, 0.3563], ["Si", 0.7558, 0.5056, 0.3534], ["Si", 0.125, 0.125, 0.3091], ["Si", 0.375, 0.375, 0.3091], ["Si", 0.125, 0.625, 0.3091], ["Si", 0.375, 0.875, 0.3091], ["Si", 0.625, 0.125, 0.3091], ["Si", 0.875, 0.375, 0.3091], ["Si", 0.625, 0.625, 0.3091], ["Si", 0.875, 0.875, 0.3091], ["Si", 0.0, 0.0, 0.265], ["Si", 0.25, 0.25, 0.265], ["Si", 0.0, 0.5, 0.265], ["Si", 0.25, 0.75, 0.265], ["Si", 0.5, 0.0, 0.265], ["Si", 0.75, 0.25, 0.265], ["Si", 0.5, 0.5, 0.265], ["Si", 0.75, 0.75, 0.265], ["Si", 0.125, 0.375, 0.2208], ["Si", 0.375, 0.125, 0.2208], ["Si", 0.125, 0.875, 0.2208], ["Si", 0.375, 0.625, 0.2208], ["Si", 0.625, 0.375, 0.2208], ["Si", 0.875, 0.125, 0.2208], ["Si", 0.625, 0.875, 0.2208], ["Si", 0.875, 0.625, 0.2208], ["Si", 0.0, 0.25, 0.1766], ["Si", 0.25, 0.0, 0.1766], ["Si", 0.0, 0.75, 0.1766], ["Si", 0.25, 0.5, 0.1766], ["Si", 0.5, 0.25, 0.1766], ["Si", 0.75, 0.0, 0.1766], ["Si", 0.5, 0.75, 0.1766], ["Si", 0.75, 0.5, 0.1766], ["Si", 0.125, 0.125, 0.1325], ["Si", 0.375, 0.375, 0.1325], ["Si", 0.125, 0.625, 0.1325], ["Si", 0.375, 0.875, 0.1325], ["Si", 0.625, 0.125, 0.1325], ["Si", 0.875, 0.375, 0.1325], ["Si", 0.625, 0.625, 0.1325], ["Si", 0.875, 0.875, 0.1325], ["Si", 0.0031, 0.9988, 0.0904], ["Si", 0.2448, 0.2549, 0.0885], ["Si", 0.9937, 0.5026, 0.0854], ["Si", 0.2513, 0.7475, 0.0886], ["Si", 0.5017, 0.9981, 0.0873], ["Si", 0.7485, 0.2526, 0.0869], ["Si", 0.5034, 0.4939, 0.0905], ["Si", 0.7481, 0.7517, 0.0852], ["Si", 0.1167, 0.3755, 0.041], ["Si", 0.3748, 0.1289, 0.0476], ["Si", 0.1325, 0.8809, 0.0459], ["Si", 0.3693, 0.6059, 0.0484], ["Si", 0.6201, 0.3773, 0.0414], ["Si", 0.8767, 0.1203, 0.0469], ["Si", 0.6211, 0.8762, 0.0378], ["Si", 0.8714, 0.6285, 0.0371], ["Si", 0.0086, 0.2246, 0.9996], ["Si", 0.2303, 0.034, 0.003], ["Si", 0.0024, 0.7742, 0.0001], ["Si", 0.274, 0.4637, 0.9982], ["Si", 0.4808, 0.2571, 0.0002], ["Si", 0.791, 0.9749, 0.9998], ["Si", 0.4861, 0.7285, 0.0042], ["Si", 0.7027, 0.5346, 0.9956], ["O", 0.7737, 0.052, 0.9537], ["O", 0.8814, 0.6323, 0.5613], ["Ta", 0.8435, 0.3769, 0.9168], ["O", 0.5693, 0.7894, 0.5507], ["Ta", 0.1608, 0.19, 0.8475], ["N", 0.2526, 0.2304, 0.5679], ["N", 0.5134, 0.2912, 0.5275], ["Ta", 0.7795, 0.9662, 0.6516], ["O", 0.5204, 0.1763, 0.8625], ["N", 0.9599, 0.0981, 0.5517], ["O", 0.415, 0.4896, 0.7077], ["N", 0.6953, 0.1164, 0.6378], ["O", 0.7856, 0.4539, 0.7543], ["Ta", 0.0809, 0.5191, 0.8517], ["O", 0.6254, 0.6315, 0.7257], ["Sc", 0.6217, 0.0946, 0.9134], ["O", 0.0338, 0.5643, 0.7941], ["O", 0.6682, 0.735, 0.8858], ["N", 0.4857, 0.2321, 0.6175], ["Ta", 0.3467, 0.9971, 0.8982], ["O", 0.6119, 0.8965, 0.6374], ["Sc", 0.6972, 0.2904, 0.7378], ["N", 0.7252, 0.4891, 0.9428], ["O", 0.7483, 0.1206, 0.7518], ["O", 0.2367, 0.2301, 0.7901], ["N", 0.7312, 0.8616, 0.705], ["O", 0.3861, 0.9892, 0.6624], ["Ta", 0.7071, 0.6883, 0.5578], ["O", 0.888, 0.8926, 0.4585], ["O", 0.3823, 0.3799, 0.4496], ["O", 0.9265, 0.0067, 0.6879], ["O", 0.1194, 0.1274, 0.9882], ["O", 0.3695, 0.9728, 0.8317], ["O", 0.2724, 0.204, 0.4873], ["Ta", 0.7723, 0.8288, 0.8469], ["O", 0.4297, 0.6446, 0.9027], ["O", 0.042, 0.5402, 0.7032], ["N", 0.2753, 0.1698, 0.8918], ["O", 0.5571, 0.2692, 0.6975], ["O", 0.4632, 0.0236, 0.5723], ["Ta", 0.1236, 0.137, 0.5247], ["O", 0.5058, 0.957, 0.91], ["Ta", 0.7597, 0.9525, 0.7607], ["Ta", 0.0948, 0.6483, 0.7445], ["O", 0.4433, 0.0233, 0.4933], ["O", 0.144, 0.5329, 0.5627], ["O", 0.5458, 0.187, 0.9599], ["Sc", 0.966, 0.384, 0.6839], ["N", 0.7815, 0.2819, 0.4896], ["Ta", 0.5169, 0.0626, 0.6286], ["N", 0.7601, 0.3283, 0.5766], ["Ta", 0.6283, 0.7365, 0.6744], ["O", 0.0616, 0.7889, 0.5413], ["Ta", 0.2707, 0.9178, 0.7873], ["Ta", 0.3163, 0.8315, 0.6531], ["O", 0.3191, 0.7822, 0.488], ["Ta", 0.2544, 0.6883, 0.9323], ["O", 0.1853, 0.3797, 0.8581], ["Ta", 0.6019, 0.3199, 0.8541], ["O", 0.7628, 0.6906, 0.8029], ["O", 0.101, 0.7378, 0.9612], ["Ta", 0.3997, 0.1685, 0.5382], ["O", 0.3704, 0.7634, 0.9721], ["Sc", 0.0394, 0.9261, 0.5797], ["O", 0.2484, 0.8514, 0.894], ["Ta", 0.4229, 0.6441, 0.7396], ["O", 0.1983, 0.9994, 0.5478], ["Ta", 0.6472, 0.3917, 0.5188], ["Ta", 0.0312, 0.6248, 0.529], ["Ta", 0.8997, 0.0989, 0.9055], ["O", 0.6644, 0.5116, 0.8512], ["Ta", 0.6782, 0.552, 0.7863], ["N", 0.9417, 0.4775, 0.8807], ["O", 0.299, 0.0009, 0.958], ["N", 0.238, 0.519, 0.9464], ["O", 0.0452, 0.3415, 0.6279], ["O", 0.4971, 0.414, 0.8935], ["O", 0.5004, 0.5891, 0.7904], ["O", 0.586, 0.4934, 0.4736], ["N", 0.9341, 0.2556, 0.9507], ["O", 0.892, 0.8698, 0.9849], ["O", 0.2994, 0.423, 0.6271], ["Sc", 0.082, 0.8543, 0.8615], ["O", 0.0495, 0.3165, 0.5343], ["O", 0.7526, 0.7285, 0.4969], ["O", 0.648, 0.9064, 0.8017], ["N", 0.4483, 0.7341, 0.6793], ["O", 0.0659, 0.0781, 0.4696], ["O", 0.868, 0.8973, 0.6071], ["O", 0.5866, 0.6355, 0.9758], ["O", 0.7045, 0.6802, 0.624], ["O", 0.2589, 0.6004, 0.755], ["O", 0.9892, 0.7873, 0.7298], ["O", 0.1321, 0.9208, 0.6405], ["O", 0.1524, 0.6578, 0.8767], ["O", 0.6079, 0.3501, 0.7932], ["Ta", 0.1931, 0.193, 0.7337], ["O", 0.5733, 0.4454, 0.6401], ["Ta", 0.1724, 0.3771, 0.5899], ["N", 0.368, 0.3487, 0.98], ["O", 0.0425, 0.2602, 0.7225], ["O", 0.8865, 0.9141, 0.7979], ["O", 0.0164, 0.9841, 0.9081], ["O", 0.1578, 0.796, 0.7995], ["Ta", 0.589, 0.5881, 0.9046], ["Sc", 0.3271, 0.3577, 0.9152], ["Sc", 0.4038, 0.8584, 0.5364], ["O", 0.9921, 0.199, 0.8643], ["O", 0.3277, 0.7981, 0.5961], ["O", 0.3836, 0.8152, 0.7591], ["N", 0.1188, 0.636, 0.468], ["O", 0.9417, 0.5078, 0.4896], ["N", 0.7466, 0.2575, 0.8848], ["N", 0.1833, 0.0115, 0.7353], ["Ta", 0.6728, 0.302, 0.6307], ["O", 0.6352, 0.5371, 0.5543], ["O", 0.7774, 0.997, 0.8744], ["O", 0.7916, 0.3306, 0.676], ["O", 0.6265, 0.1256, 0.4531], ["Ta", 0.4306, 0.3652, 0.6663], ["Ta", 0.0711, 0.9135, 0.6989], ["Ta", 0.8856, 0.2553, 0.5401], ["O", 0.1928, 0.7667, 0.6958], ["O", 0.3043, 0.2511, 0.6946], ["O", 0.9198, 0.775, 0.8678], ["O", 0.1412, 0.0215, 0.8293]]}, "definitions": "The barrier for holes is the channel's valence edge less the insulator's, and that for electrons is the insulator's conduction edge less the channel's. By our own rule, the glass's valence edge passes over one filled level for every 20 anions, which in oxides usually puts it 0.2 to 0.7 eV under the highest, and with nitrogen can put it further. Its conduction edge passes over up to as many empty levels that are spread over fewer than ten atoms.", "run_times": ["r²SCAN and HSE06 on the channel's crystal in our DFT code (8 atoms): 26 s on 16 vCPUs (Intel Xeon).", "melt, quench and vibrations of the glass with PET-MAD, 6 runs (96 atoms): 1,120 to 2,317 s each on 4 vCPUs (AMD EPYC, Intel Xeon).", "r²SCAN relaxation of the glass in our DFT code, 6 runs (96 atoms): 196 to 384 s each on 16 vCPUs (AMD EPYC, Intel Xeon).", "levels of the glass in our DFT code, once with HSE06 and twice with dielectric-dependent PBE0, 6 runs (96 atoms): 262 to 320 s each on 16 vCPUs (AMD EPYC, Intel Xeon).", "melt and quench of the insulator on the channel with PET-MAD, 10 runs (214 atoms): 662 to 1,153 s each on 16 vCPUs (AMD EPYC, Intel Xeon).", "r²SCAN relaxation of the stack in our DFT code, 10 runs (214 atoms): 136 to 565 s each on 16 vCPUs (AMD EPYC, Intel Xeon)."]}